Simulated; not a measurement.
{"material": "amorphous Ta₇₄Nb₆Te₂₀ oxide", "family": "optical oxide films and glasses", "design": {"base": "Ta", "second": "Nb", "second_percent": 6, "third": "Te", "third_percent": 20, "fourth": null, "fourth_percent": 0}, "nominal_atomic_percent": {"Nb": 1.76, "O": 70.59, "Ta": 21.76, "Te": 5.88}, "method": "One cell of this glass, which learned potentials quenched from the melt and DFT then relaxed. One cell's values scatter about the glass's. Springs kept the hot anions from pairing. So fast a quench leaves more disorder than a real glass has, and the composition may really crystallise or unmix. VASP then calculated the cells in r²SCAN+rVV10 at one k-point, without spin. A cell counts as relaxed if no force is over 0.15 eV/Å. A learned potential proposes how the ions follow a strain or a field, and directions in which it slides are pinned. That can leave one cell's modulus a fifth too high. The moduli are Voigt's averages, an upper bound. Neighbours are counted within 1.32 times the cation's usual distance to its three nearest anions, and their means are over the cations. The mean bond length averages each kind of bond's median. The formation energy is from the elements' crystals and molecules, whose runs had their own cutoff and k-meshes, with no correction. The electrons' responses are plain r²SCAN's. The spectrum is of independent electrons on a finer mesh, with the empty bands raised by HSE06's shift. Tauc's line is fitted where α is 30,000 to 200,000 per cm, and no gap is given where it ends well below the cells' lowest transitions. The index is at 633 nm, from ε∞ in a finite field, with that spectrum's dispersion.", "check_against_measurements": {"summary": "Against measurements on dense films and bulk glasses of oxides and oxynitrides, this method's mean error, and its root-mean-square error in a change, were: density 1% low and 5% (45 cases); Young's modulus 18% low and 21% (29 cases); index 1% high and 3% (34 cases); dielectric constant κ 3% low and 37% (76 cases); Tauc gap 13% low and 23% (31 cases, and 1 with no value). Over amorphous materials of all sorts, they were 1% high and 2% for 50 bond lengths, and 1% high and 13% for 53 coordination numbers. No formation energy or thermal conductivity was compared.", "properties": {"density": {"bar": "met", "least_change_taken_as_resolved": "12%"}, "Young's modulus": {"bar": "missed, with an error in a change of 21% (23% among films), against a bar of 11% and 64% for predicting no change", "least_change_taken_as_resolved": "26%"}, "refractive index": {"bar": "missed, with an error in a change of 4.1% among films, against a bar of 3.5% and 19% for predicting no change", "least_change_taken_as_resolved": "7%"}, "dielectric constant κ": {"bar": "missed, with an error in a change of 37% (45% among films), against a bar of 15% and 90% for predicting no change", "least_change_taken_as_resolved": "57%"}, "Tauc gap": {"bar": "missed, with an error in a change of 23%, against a bar of 9% and 39% for predicting no change", "least_change_taken_as_resolved": "26%"}, "mean bond length": {"bar": "missed, with an error in a change of 2.7% among films, against a bar of 2% and 22% for predicting no change", "least_change_taken_as_resolved": "4%"}, "mean coordination number": {"bar": "missed, with an error in a change of 13% (15% among films), against a bar of 10% and 69% for predicting no change", "least_change_taken_as_resolved": "17%"}}}, "atoms_in_the_cell": {"Nb": 2, "O": 72, "Ta": 22, "Te": 6}, "density_g_per_cm3": 6.673, "youngs_modulus_gpa": 75.495, "mean_coordination": 5.433, "mean_bond_length_angstrom": 1.956, "formation_energy_ev_per_atom": -2.667, "static_dielectric_constant": 15.765, "refractive_index": 2.081, "tauc_gap_ev": 4.178, "bulk_modulus_gpa": 50.133, "shear_modulus_gpa": 30.222, "electronic_dielectric_constant": 4.132, "hse06_gap_between_levels_at_gamma_ev": 3.962, "failures": [], "structure_from_the_learned_potential": {"cubic_cell_side_angstrom": 11.493, "positions_angstrom": {"Nb": [[11.386, 5.522, 7.492], [11.025, 10.194, 9.014]], "O": [[5.743, 9.503, 8.691], [5.9, 9.794, 1.424], [4.174, 7.917, 0.431], [11.355, 7.065, 4.187], [11.196, 5.007, 9.873], [9.217, 7.982, 1.833], [10.067, 0.636, 0.924], [2.638, 2.555, 2.756], [10.174, 9.553, 5.033], [9.763, 4.534, 7.374], [5.736, 4.668, 0.025], [0.628, 0.898, 2.623], [7.808, 10.602, 9.471], [2.381, 3.08, 5.327], [0.716, 4.047, 0.392], [3.04, 3.395, 11.476], [6.237, 0.276, 7.835], [4.023, 5.647, 1.736], [8.857, 7.738, 9.554], [0.475, 8.619, 9.309], [10.198, 9.741, 10.774], [1.612, 9.307, 5.135], [5.983, 3.784, 8.917], [0.233, 10.335, 7.018], [8.018, 2.014, 8.789], [7.718, 5.766, 7.94], [5.377, 7.101, 7.79], [1.15, 2.607, 9.466], [9.509, 3.022, 10.997], [1.513, 5.222, 3.173], [2.75, 0.465, 4.733], [2.009, 0.962, 11.45], [5.27, 1.581, 9.6], [11.476, 3.184, 4.074], [10.373, 4.854, 2.118], [7.583, 8.472, 7.181], [3.546, 4.16, 9.377], [6.884, 9.134, 3.827], [9.318, 5.1, 4.782], [9.67, 0.531, 4.058], [3.39, 10.235, 7.144], [0.366, 0.61, 5.277], [6.234, 7.017, 10.355], [3.642, 11.48, 1.888], [7.05, 0.394, 11.318], [6.583, 5.876, 5.595], [10.101, 1.283, 7.211], [11.124, 7.377, 7.062], [11.429, 7.569, 0.088], [1.536, 5.109, 8.289], [1.001, 11.21, 9.49], [7.342, 3.206, 6.393], [2.129, 9.331, 0.543], [4.461, 10.646, 10.826], [3.16, 7.375, 6.812], [8.09, 11.222, 5.986], [4.647, 2.259, 6.888], [6.65, 7.148, 1.719], [9.534, 10.21, 7.728], [3.044, 8.481, 9.442], [3.893, 6.411, 4.275], [4.151, 4.789, 6.496], [8.492, 10.633, 1.904], [5.105, 8.585, 5.726], [2.174, 6.231, 10.873], [7.959, 9.15, 0.044], [9.14, 5.97, 11.444], [4.037, 9.032, 3.049], [9.955, 0.466, 9.855], [1.975, 1.013, 7.438], [0.4, 5.085, 5.836], [4.95, 2.071, 0.594]], "Ta": [[8.124, 4.885, 6.236], [4.049, 9.817, 1.072], [6.331, 2.341, 7.839], [3.205, 1.731, 1.187], [4.746, 6.456, 5.972], [1.656, 8.04, 10.774], [1.418, 1.917, 4.094], [7.2, 7.322, 8.73], [4.851, 3.356, 10.561], [10.081, 11.394, 5.931], [11.092, 5.028, 3.829], [7.551, 8.93, 2.025], [1.952, 11.077, 6.157], [10.381, 4.508, 0.121], [0.026, 8.381, 5.469], [5.948, 11.275, 9.857], [1.692, 4.44, 10.251], [4.042, 8.628, 7.911], [7.594, 10.295, 7.554], [9.545, 7.809, 11.416], [8.757, 11.046, 11.397], [5.422, 6.514, 0.528]], "Te": [[2.282, 1.094, 9.481], [9.869, 2.2, 9.015], [5.17, 9.829, 4.332], [3.053, 3.331, 7.055], [10.575, 11.253, 2.558], [2.748, 6.57, 2.768]]}}, "structure_relaxed_by_dft": {"cubic_cell_side_angstrom": 11.483, "positions_angstrom": {"Nb": [[11.359, 5.521, 7.553], [11.053, 10.135, 9.016]], "O": [[5.777, 9.471, 8.682], [5.852, 9.675, 1.294], [3.92, 7.913, 0.37], [11.385, 7.032, 4.237], [11.176, 4.939, 9.857], [9.175, 7.928, 1.824], [10.075, 0.605, 0.95], [2.598, 2.588, 2.714], [10.19, 9.524, 5.042], [9.697, 4.571, 7.408], [5.671, 4.761, 11.477], [0.658, 0.85, 2.597], [7.822, 10.576, 9.473], [2.473, 3.042, 5.249], [0.723, 4.026, 0.401], [3.061, 3.44, 11.469], [6.222, 0.26, 7.837], [3.951, 5.675, 1.749], [8.855, 7.705, 9.558], [0.53, 8.592, 9.352], [10.207, 9.718, 10.767], [1.669, 9.303, 5.124], [6.031, 3.788, 8.938], [0.269, 10.284, 6.999], [8.04, 1.958, 8.736], [7.636, 5.786, 7.95], [5.353, 7.106, 7.762], [1.145, 2.568, 9.459], [9.483, 2.972, 10.998], [1.515, 5.187, 3.22], [2.778, 0.452, 4.696], [2.042, 0.975, 11.42], [5.309, 1.583, 9.598], [11.46, 3.156, 4.098], [10.37, 4.832, 2.148], [7.588, 8.461, 7.165], [3.521, 4.002, 9.297], [6.805, 9.197, 3.775], [9.313, 5.108, 4.81], [9.701, 0.484, 4.026], [3.435, 10.273, 7.134], [0.392, 0.594, 5.26], [6.145, 7.125, 10.361], [3.716, 0.054, 1.906], [7.049, 0.379, 11.318], [6.556, 5.906, 5.573], [10.162, 1.246, 7.22], [11.144, 7.369, 7.084], [0.006, 7.572, 0.121], [1.55, 5.164, 8.322], [1.038, 11.172, 9.472], [7.303, 3.228, 6.399], [2.069, 9.465, 0.58], [4.415, 10.661, 10.787], [3.123, 7.404, 6.801], [8.111, 11.234, 5.992], [4.606, 2.297, 6.94], [6.561, 7.126, 1.715], [9.557, 10.165, 7.723], [3.029, 8.523, 9.424], [3.835, 6.433, 4.265], [4.13, 4.806, 6.49], [8.485, 10.587, 1.891], [5.077, 8.597, 5.681], [2.197, 6.186, 10.84], [7.978, 9.117, 0.024], [9.17, 5.939, 11.432], [4.01, 9.067, 3.014], [9.982, 0.453, 9.842], [1.963, 1.027, 7.414], [0.378, 5.023, 5.901], [4.98, 2.113, 0.589]], "Ta": [[8.095, 4.91, 6.258], [3.975, 9.869, 1.064], [6.319, 2.328, 7.84], [3.21, 1.781, 1.16], [4.737, 6.47, 5.947], [1.765, 8.04, 10.844], [1.423, 1.902, 4.073], [7.166, 7.366, 8.745], [4.873, 3.365, 10.543], [10.102, 11.36, 5.916], [11.075, 5.009, 3.876], [7.503, 8.9, 1.989], [1.982, 11.061, 6.133], [10.371, 4.451, 0.151], [0.078, 8.377, 5.502], [5.947, 11.253, 9.857], [1.689, 4.419, 10.228], [4.034, 8.634, 7.889], [7.617, 10.287, 7.552], [9.586, 7.78, 11.415], [8.762, 11.019, 11.386], [5.304, 6.567, 0.512]], "Te": [[2.292, 1.077, 9.435], [9.876, 2.178, 9.002], [5.113, 9.869, 4.317], [3.006, 3.363, 7.007], [10.612, 11.192, 2.545], [2.678, 6.57, 2.787]]}}, "run_times": ["melt and quench on the learned potential PET-MAD-S 1.6 (with VASP's single points, to correct its pressure), 6 runs (102 atoms): 5,179 to 10,619 s each on 4 vCPUs (AMD EPYC, Intel Xeon).", "r²SCAN+rVV10 relaxation in VASP, 6 runs (102 atoms): 690 to 2,232 s each on 16 vCPUs (AMD EPYC, Intel Xeon).", "r²SCAN response to a field in VASP, 4 runs (102 atoms): 3,250 to 4,739 s each on 16 vCPUs (AMD EPYC).", "r²SCAN+rVV10 force constants in VASP, 4 runs (102 atoms): 599 to 800 s each on 16 vCPUs (AMD EPYC, Intel Xeon).", "r²SCAN+rVV10 elastic constants in VASP, 6 runs (102 atoms): 840 to 1,934 s each on 16 vCPUs (AMD EPYC, Intel Xeon).", "HSE06 levels in VASP, 4 runs (102 atoms): 297 to 362 s each on 16 vCPUs (AMD EPYC, Intel Xeon).", "r²SCAN optical spectrum in VASP, 4 runs (102 atoms): 599 to 1,015 s each on 16 vCPUs (AMD EPYC, Intel Xeon).", "r²SCAN response to a field in VASP (again, by damped steps, as the Born charges had missed their sum rule) (102 atoms): 4,655 s on 16 vCPUs (AMD EPYC)."]}